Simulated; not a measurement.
{"material": "amorphous La₀.₆B₀.₄O₁.₅ on GaN", "family": "amorphous insulators on GaN and silicon carbide", "design": {"channel": "GaN", "host": "La", "guest": "B", "share": 0.4, "nitrogen": 0}, "what": "one cell of amorphous La₀.₆B₀.₄O₁.₅", "formula": "La24B16O60", "method": "Quenched from the melt with the learned potential PET-MAD, which also gave the vibrations, and relaxed with its cell in r²SCAN (our DFT code). The gap with vibrations is from one snapshot, so its difference from the gap at rest is noisy. A gap is at Γ. It passes over one filled level for every 20 anions, and up to as many empty ones that are spread over fewer than ten atoms. The optical permittivity is from r²SCAN in VASP.", "check_against_measurements": {"summary": "Barriers for holes were compared with 18 photoemission values from three groups, mostly of simple oxides on GaN. A change of insulator within one group's values was 0.63 eV off, against 1.03 eV for predicting no change, but among the metal oxides alone it was hardly better than predicting no change. Barriers for electrons failed the same check (1.6 eV off, no better than no change), and oxynitrides, the interface's own dipole and the other properties are unchecked.", "properties": {"barrier for holes": {"bar": "missed, with an error in a change of 0.63 eV, where 0.5 was allowed and predicting no change gives 1.03", "least_change_taken_as_resolved": "0.65 eV"}}, "failed": {"barrier for electrons": "an error in a change of 1.63 eV, against a bar of 0.50 and 1.60 for predicting no change"}}, "known_limit": "Against 12 measured cases on GaN and SiC, ten of this method's conduction edges were within about 0.8 eV, as often high as low. MgO's was about 3 eV too low, and that of an oxide of Al and Ti 1.5 eV too high. So a change in the barrier for electrons between insulators was no better than predicting none.", "caveats": ["By our own rule, a cell is partly crystallised if its cations' strongest Bragg peak is over half a perfect crystal's. Glassy ones have 0.15 to 0.4 of it, and some lie between.", "The hybrid's gaps of these glasses can miss those of real films by about 2 eV either way. Silica's is 9.9 eV against a measured 8.9 (Afanas'ev and Stesmans, 2000), and MgO's barriers on GaN are 2.3 eV for holes and 0.1 for electrons, against a measured 1.2 and 2.8 (Supardan and colleagues, 2019)."], "quench_ps": 13.8, "partly_crystallised": false, "density_g_cm3": 5.14, "optical_permittivity_zz": 3.52, "gap_ev": {"r2scan": 4.481, "hse06": 5.634, "dielectric_dependent_pbe0": 6.695, "dielectric_dependent_pbe0_with_vibrations": 6.406}, "cations": {"B": {"anions_around": 3.0, "median_bond_angstrom": 1.373}, "La": {"anions_around": 7.417, "median_bond_angstrom": 2.525}}, "largest_force_left_ev_angstrom": 0.048, "structure_from_learned_potential": {"lattice_angstrom": [[11.386, 0.0, 0.0], [0.0, 11.386, 0.0], [0.0, 0.0, 11.386]], "sites_fractional": [["O", 0.8171, 0.8106, 0.7185], ["B", 0.3393, 0.7352, 0.5415], ["La", 0.0331, 0.9549, 0.7729], ["B", 0.7884, 0.5711, 0.0126], ["O", 0.0363, 0.4604, 0.9878], ["O", 0.9875, 0.2237, 0.0641], ["O", 0.2241, 0.6364, 0.8582], ["B", 0.4093, 0.2234, 0.0808], ["B", 0.1494, 0.6488, 0.7661], ["La", 0.1958, 0.81, 0.9965], ["O", 0.4609, 0.1768, 0.5115], ["O", 0.73, 0.5424, 0.3131], ["B", 0.6076, 0.5483, 0.72], ["La", 0.0806, 0.2349, 0.5646], ["O", 0.9386, 0.3536, 0.3912], ["O", 0.2245, 0.9346, 0.1641], ["O", 0.5359, 0.2425, 0.7837], ["O", 0.242, 0.2718, 0.357], ["La", 0.7799, 0.4325, 0.5123], ["O", 0.4118, 0.8124, 0.5951], ["La", 0.2351, 0.4541, 0.0269], ["B", 0.7054, 0.2296, 0.2836], ["O", 0.5529, 0.9626, 0.4594], ["O", 0.6778, 0.9601, 0.0598], ["O", 0.9075, 0.6254, 0.5343], ["La", 0.6038, 0.35, 0.9877], ["O", 0.7521, 0.2129, 0.9332], ["La", 0.1533, 0.1435, 0.1998], ["O", 0.7075, 0.1068, 0.2909], ["B", 0.2168, 0.3725, 0.2937], ["O", 0.1019, 0.7513, 0.7197], ["O", 0.4288, 0.996, 0.7819], ["La", 0.8969, 0.6079, 0.7359], ["O", 0.2891, 0.223, 0.0648], ["O", 0.1054, 0.4351, 0.4839], ["O", 0.3764, 0.8276, 0.9016], ["O", 0.8491, 0.6253, 0.1025], ["B", 0.3263, 0.9479, 0.2269], ["O", 0.2368, 0.3501, 0.8487], ["O", 0.6926, 0.7787, 0.4086], ["O", 0.7434, 0.2837, 0.1837], ["La", 0.8257, 0.1096, 0.0988], ["La", 0.6146, 0.9069, 0.2671], ["O", 0.6672, 0.2904, 0.6238], ["La", 0.9297, 0.4184, 0.1607], ["O", 0.8614, 0.8791, 0.2158], ["B", 0.9961, 0.0104, 0.4734], ["O", 0.3866, 0.357, 0.5791], ["O", 0.9736, 0.0523, 0.2464], ["B", 0.932, 0.9489, 0.2847], ["O", 0.2869, 0.1746, 0.625], ["O", 0.1775, 0.9934, 0.8934], ["La", 0.6173, 0.0616, 0.8716], ["O", 0.7286, 0.6384, 0.9297], ["O", 0.3192, 0.6222, 0.5747], ["O", 0.1319, 0.3649, 0.2086], ["O", 0.3368, 0.0463, 0.2964], ["O", 0.9144, 0.0835, 0.52], ["O", 0.4414, 0.4831, 0.9471], ["B", 0.3796, 0.2379, 0.5786], ["O", 0.5855, 0.6593, 0.1992], ["O", 0.114, 0.5487, 0.7061], ["O", 0.3153, 0.6516, 0.0908], ["O", 0.5206, 0.6228, 0.748], ["O", 0.825, 0.9787, 0.8424], ["La", 0.8169, 0.8168, 0.9998], ["La", 0.6795, 0.1106, 0.5121], ["La", 0.8573, 0.6986, 0.3379], ["La", 0.957, 0.3106, 0.8705], ["O", 0.6959, 0.581, 0.6461], ["B", 0.0205, 0.4422, 0.3997], ["La", 0.29, 0.1528, 0.8481], ["O", 0.7887, 0.4518, 0.9985], ["B", 0.4523, 0.8889, 0.832], ["O", 0.1129, 0.0272, 0.4946], ["B", 0.6179, 0.5802, 0.2883], ["O", 0.5271, 0.5367, 0.3573], ["O", 0.6671, 0.2884, 0.3816], ["B", 0.7825, 0.9216, 0.7442], ["La", 0.3489, 0.9945, 0.4998], ["O", 0.0561, 0.1681, 0.7498], ["La", 0.5002, 0.6741, 0.9665], ["O", 0.9579, 0.9125, 0.3998], ["O", 0.4155, 0.8649, 0.2247], ["O", 0.012, 0.5427, 0.3302], ["O", 0.6011, 0.4331, 0.7639], ["O", 0.4636, 0.2989, 0.1576], ["O", 0.5683, 0.8481, 0.8326], ["La", 0.3445, 0.4832, 0.7413], ["O", 0.9993, 0.8271, 0.9375], ["O", 0.895, 0.4101, 0.6898], ["O", 0.702, 0.9794, 0.6745], ["La", 0.1153, 0.6381, 0.5149], ["La", 0.617, 0.7907, 0.6022], ["B", 0.6017, 0.3168, 0.7183], ["O", 0.2905, 0.4681, 0.297], ["La", 0.453, 0.3408, 0.3656], ["O", 0.4764, 0.1631, 0.001], ["O", 0.2755, 0.7757, 0.4431], ["La", 0.373, 0.6615, 0.277]]}, "structure_after_r2scan": {"lattice_angstrom": [[11.341, 0.194, -0.341], [0.194, 11.576, 0.247], [-0.341, 0.247, 11.011]], "sites_fractional": [["O", 0.8213, 0.8071, 0.7396], ["B", 0.339, 0.7385, 0.5211], ["La", 0.0402, 0.9609, 0.7578], ["B", 0.7621, 0.5869, 0.0221], ["O", 0.9944, 0.464, 0.9391], ["O", 0.9823, 0.2189, 0.0674], ["O", 0.2715, 0.667, 0.8409], ["B", 0.4089, 0.2106, 0.0844], ["B", 0.1859, 0.6955, 0.752], ["La", 0.2057, 0.8217, 0.0136], ["O", 0.4619, 0.1716, 0.5217], ["O", 0.7349, 0.5325, 0.3048], ["B", 0.6147, 0.5384, 0.7239], ["La", 0.0877, 0.2626, 0.5676], ["O", 0.9508, 0.3722, 0.3976], ["O", 0.1965, 0.9413, 0.1884], ["O", 0.5337, 0.2373, 0.784], ["O", 0.2305, 0.2719, 0.3543], ["La", 0.7786, 0.4374, 0.5135], ["O", 0.4159, 0.8, 0.5888], ["La", 0.2224, 0.461, 0.0068], ["B", 0.7057, 0.2293, 0.2879], ["O", 0.5569, 0.9629, 0.4747], ["O", 0.6892, 0.9536, 0.065], ["O", 0.9023, 0.6359, 0.53], ["La", 0.5915, 0.3424, 0.9935], ["O", 0.7414, 0.2031, 0.9393], ["La", 0.148, 0.1476, 0.194], ["O", 0.6957, 0.1089, 0.2936], ["B", 0.2134, 0.371, 0.28], ["O", 0.1597, 0.7995, 0.6899], ["O", 0.4048, 0.9959, 0.7612], ["La", 0.9239, 0.5902, 0.7593], ["O", 0.2885, 0.2305, 0.0648], ["O", 0.1161, 0.4628, 0.4925], ["O", 0.3849, 0.8604, 0.9311], ["O", 0.8453, 0.6263, 0.1078], ["B", 0.311, 0.9351, 0.2351], ["O", 0.2313, 0.3599, 0.8261], ["O", 0.6633, 0.7799, 0.3773], ["O", 0.7512, 0.2814, 0.189], ["La", 0.8264, 0.0999, 0.1159], ["La", 0.5703, 0.9345, 0.266], ["O", 0.6822, 0.2813, 0.6395], ["La", 0.9151, 0.4237, 0.161], ["O", 0.921, 0.8722, 0.2053], ["B", 0.0018, 0.9966, 0.4913], ["O", 0.393, 0.3549, 0.5754], ["O", 0.9826, 0.0549, 0.2744], ["B", 0.9688, 0.9395, 0.2934], ["O", 0.2872, 0.1847, 0.6277], ["O", 0.1631, 0.0062, 0.9118], ["La", 0.611, 0.0519, 0.877], ["O", 0.7091, 0.6656, 0.939], ["O", 0.3208, 0.6225, 0.5357], ["O", 0.1238, 0.3756, 0.1902], ["O", 0.3559, 0.0247, 0.3001], ["O", 0.9038, 0.0408, 0.5396], ["O", 0.4291, 0.4755, 0.9438], ["B", 0.3835, 0.2379, 0.5832], ["O", 0.5632, 0.6123, 0.1778], ["O", 0.1237, 0.6012, 0.7074], ["O", 0.2916, 0.6387, 0.092], ["O", 0.5254, 0.6145, 0.7398], ["O", 0.8418, 0.9816, 0.8479], ["La", 0.8448, 0.813, 0.996], ["La", 0.6868, 0.1047, 0.5224], ["La", 0.8372, 0.7056, 0.3295], ["La", 0.9305, 0.2857, 0.8608], ["O", 0.7112, 0.5697, 0.6648], ["B", 0.0269, 0.4649, 0.404], ["La", 0.2778, 0.1566, 0.8502], ["O", 0.7455, 0.4711, 0.015], ["B", 0.4386, 0.896, 0.829], ["O", 0.1121, 0.0311, 0.5255], ["B", 0.6154, 0.555, 0.2807], ["O", 0.541, 0.5177, 0.3703], ["O", 0.6746, 0.2864, 0.388], ["B", 0.7898, 0.9189, 0.7554], ["La", 0.3473, 0.9931, 0.5251], ["O", 0.058, 0.1732, 0.7495], ["La", 0.4866, 0.6698, 0.9546], ["O", 0.9892, 0.8951, 0.4142], ["O", 0.3876, 0.8458, 0.205], ["O", 0.0082, 0.5584, 0.3217], ["O", 0.598, 0.4234, 0.7645], ["O", 0.4749, 0.2718, 0.1661], ["O", 0.5475, 0.8431, 0.8149], ["La", 0.3446, 0.4884, 0.7223], ["O", 0.0218, 0.7907, 0.9156], ["O", 0.9214, 0.4005, 0.6753], ["O", 0.6963, 0.9723, 0.6885], ["La", 0.1036, 0.6752, 0.5015], ["La", 0.6205, 0.7866, 0.6095], ["B", 0.605, 0.3081, 0.7233], ["O", 0.2968, 0.4542, 0.2786], ["La", 0.4559, 0.3318, 0.3677], ["O", 0.4669, 0.1444, 0.0047], ["O", 0.2716, 0.7951, 0.4257], ["La", 0.373, 0.6443, 0.2817]]}, "run_times": ["r²SCAN and HSE06 on the channel's crystal in our DFT code (4 atoms): 11 s on 16 vCPUs (Intel Xeon).", "melt, quench and vibrations of the glass with PET-MAD, 6 runs (100 atoms): 2,052 to 2,520 s each on 4 vCPUs (AMD EPYC).", "r²SCAN relaxation of the glass in our DFT code, 6 runs (100 atoms): 241 to 827 s each on 16 vCPUs (AMD EPYC).", "levels of the glass in our DFT code, once with HSE06 and twice with dielectric-dependent PBE0, 6 runs (100 atoms): 228 to 467 s each on 16 vCPUs (AMD EPYC).", "melt and quench of the insulator on the channel with PET-MAD, 10 runs (282 atoms): 700 to 1,609 s each on 16 vCPUs (AMD EPYC, Intel Xeon).", "r²SCAN relaxation of the stack in our DFT code, 10 runs (372 atoms): 352 to 2,096 s each on 16 vCPUs (AMD EPYC, Intel Xeon)."]}